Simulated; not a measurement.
{"formula": "Nb3Ru4Zn", "space_group": "P4/mmm", "property": "plasma frequency and Fermi velocity", "method": {"name": "r²SCAN", "program": "The DFT code and BoltzTraP2 26.3.1", "known_error": "In our tests on 28 metals, its plasma frequencies missed the measured ones by 13% in the median and were mostly too high, most of all in the magnets Fe and FeSn, at 1.7 and 2.6 times the measured."}, "notes": ["BoltzTraP2 interpolated the bands from 2640 irreducible k-points. The sums over the Fermi surface are at 300 K, without spin–orbit coupling. The plasma frequency is Drude's, unscreened. All electrons are taken to have one mean free path λ, which isn't calculated. Correlations that make electrons heavier are left out."], "structure": {"cell": {"a": 4.409, "c": 6.226}, "sites": [["Nb", "1a", 0, 0, 0], ["Nb", "1b", 0, 0, 0.5], ["Nb", "1c", 0.5, 0.5, 0], ["Ru", "4i", 0, 0.5, 0.2523], ["Zn", "1d", 0.5, 0.5, 0.5]], "relaxed_in": "r²SCAN", "starting_structure": "a calculated one from the Alexandria database"}, "values": {"plasma_frequency_eV": 3.4, "rms_fermi_velocity_1e5_m_per_s": 4.05, "resistivity_times_mean_free_path_1e-16_ohm_m2": 18.9}, "ground_state": {"method": "r²SCAN", "program": "dft", "energy_above_hull_meV_per_atom": 13, "magnetic_order": "none"}, "notes_on_the_results": {"notes": ["On their own k-mesh, these sums have 0.41 states per eV and atom at the Fermi level.", "The resistivity times λ is 18.6 × 10⁻¹⁶ Ω m² in the ab plane and 19.5 along c, with a harmonic mean of 18.9.", "The remaining notes are on the crystal's structure and ground state.", "The crystal lies 13 meV per atom above another structure of this formula, one built by analogy with a form of MgNb₃Ru₄, in space group I4/mmm."]}, "run_times": {"this_property": ["r²SCAN single point with band energies, 2 runs (8 atoms, 392 k-points): 12 s (bands at 75 k-points) and 14 s (bands at 168 k-points) on 4 vCPUs.", "r²SCAN single point with band energies, 8 runs (8 atoms, 392 k-points): from 8 s (bands at 396 k-points) to 22 s (bands at 1,056 k-points) on 16 vCPUs (AMD EPYC), summing to 1.7 min.", "BoltzTraP2, band interpolation and Boltzmann transport, 5 runs (8 atoms): from 6 s (9 bands, 396 irreducible k-points) to 74 s (9 bands, 2,640 irreducible k-points) on 4 vCPUs (AMD EPYC), summing to 1.9 min.", "Together these used 36 vCPU-minutes."]}}